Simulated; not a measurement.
{"formula": "MnGe2Te2F2", "space_group": "P-4m2", "property": "vacancy", "of": {"defect": "Mn vacancy", "charge": 0}, "method": {"name": "r²SCAN supercell, relaxed in a fixed cell", "program": "dft", "known_error": "In 25 pure metals the vacancy's energy was 0.3 eV from the measured one on average and up to 1.1 eV off, and five vacancies other than O's in compounds with a gap were 0.2 to 1.1 eV too low; no alloy or metallic compound was checked, and of magnetic compounds only two oxides, whose O vacancies were 0.3 and 0.9 eV too high."}, "notes": ["Only the neutral defect was calculated, though in a crystal with a gap a charged one may cost less.", "The values leave out spin–orbit coupling.", "The remaining notes are on the crystal's structure and ground state.", "r²SCAN can choose the wrong magnetic order, or give one to a crystal that really has none."], "caution": "The crystal's structure or ground state is in some doubt; see the notes after the results.", "structure": {"cell": {"a": 3.936, "c": 9.434}, "sites": [["Mn", "1a", 0, 0, 0], ["Ge", "2g", 0, 0.5, 0.3561], ["Te", "2g", 0, 0.5, 0.8032], ["F", "1c", 0.5, 0.5, 0.5], ["F", "1d", 0, 0, 0.5]], "relaxed_in": "r²SCAN", "starting_structure": "a calculated one from the Open Quantum Materials Database"}, "values": {"formation_energy_with_its_atom_put_in_its_element_eV": null, "element_as": null, "change_of_net_moment_muB": null}, "ground_state": {"method": "r²SCAN", "program": "dft", "energy_above_hull_meV_per_atom": 435, "magnetic_order": "antiferromagnetic"}, "notes_on_the_results": {"notes": ["Its energy isn't settled. Of the 47 atoms over 5.5 Å away, it moves 13 by more than the 0.5 Å that is allowed. The largest such move is Ge's 0.69 Å, so the supercell may be too small for it, or the crystal unstable. The crystal itself has a lower form, into which the defect lets it relax. With the atom put back, the supercell of 70 atoms relaxes to 87 meV per atom under the crystal, or 6.11 eV in all. There Ge has moved furthest, by 0.70 Å, and to within 0.1 Å the space group is P1. In a supercell of 70 atoms that repeats every 12.4 Å, the calculation gave 0.95 eV for the vacancy, against antiferromagnetic δ-Mn (space group Im-3m, lower in r²SCAN than its usual form). That is after 0.51 eV was taken off, by an estimate, for electrons or holes that crowd the bands. The vacancy is set against the supercell relaxed without it, which lies 6.11 eV under the undistorted crystal. The cell's net moment changed by 3.23 μB. A lone vacancy's energy in this crystal may be very different, so nothing here counts as a value. A learned potential (PET-OMat) finds the crystal itself ready to distort, as DFT does, so DFT started from the undistorted crystal. There was no general search for other minima, and one may be lower. Three further starting structures for DFT had a new bond between two of the vacancy's anions, or one anion moved into the empty site. One of the first kind gave the lowest form, though those anions moved apart again. Its lead over the other forms may include the crystal's own gain.", "The remaining notes are on the crystal's structure and ground state.", "Without a U, the gap in r²SCAN of a compound with moments on an open d shell can be several times too narrow."]}, "run_times": {"this_property": ["The learned potential PET-OMat, relaxations of a supercell with a vacancy (69 atoms, 1 defect position): 2.3 min on 16 vCPUs (AMD EPYC).", "r²SCAN relaxation in a fixed cell, 5 runs (2×2×2 k-mesh, spin-polarised): from 92 s (69 atoms, 10 steps) to 6.0 min (69 atoms, 16 steps) on 16 vCPUs (AMD EPYC), summing to 18 min.", "r²SCAN single point, 5 runs (spin-polarised): from 48 s (69 atoms, 2×2×2 k-mesh) to 4.9 min (69 atoms, 3×3×3 k-mesh) on 16 vCPUs (AMD EPYC), summing to 11 min.", "r²SCAN single point, 2 runs (14 atoms, spin-polarised): 15 s (40 k-points) and 30 s (135 k-points) on 4 vCPUs (AMD EPYC).", "Together these used 8.4 vCPU-hours.", "Its runs, timed or not, include those on the perfect crystal, but not any shared ones behind its element's energy."]}}